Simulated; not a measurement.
{"formula": "C30H24N4", "space_group": "P-1", "property": "refractive index and optical absorption", "method": {"name": "r²SCAN+rVV10 by independent particles, moved to HSE06's gap, without excitons, local fields, phonons or spin–orbit coupling", "program": "dft", "known_error": "In our tests on three crystals of molecules or rare-gas atoms the refractive index was 6 to 9% too high, partly because their relaxed cells are denser than the measured ones."}, "notes": ["Local fields, which are strong in a molecule or a molecular ion, would lower the index most along its bonds, and can halve the birefringence.", "The onsets rest on HSE06's gap, which is too narrow in such crystals, and leave out excitons, which lower a real edge and so take back much of that error, or reverse it. In our two tests, that gap lay 0.3 and 0.4 eV above the measured edge of absorption.", "Coordinates of k are in the reciprocal axes of the conventional cell.", "The remaining notes are on the crystal's structure and ground state.", "In a crystal of molecules, the gap in r²SCAN+rVV10 was typically 35 to 45% narrower than by G₀W₀ in our tests."], "structure": {"cell": {"a": 5.852, "b": 7.015, "c": 13.708, "alpha": 88.73, "beta": 72.75, "gamma": 84.86}, "sites": [["C", "2i", 0.0048, 0.4626, 0.0469], ["C", "2i", 0.0275, 0.9764, 0.2285], ["C", "2i", 0.1048, 0.5135, 0.7199], ["C", "2i", 0.0583, 0.9215, 0.1282], ["C", "2i", 0.1513, 0.5903, 0.6227], ["C", "2i", 0.2187, 0.3442, 0.0322], ["C", "2i", 0.2609, 0.5371, 0.7774], ["C", "2i", 0.2676, 0.8148, 0.0759], ["C", "2i", 0.3524, 0.6917, 0.5805], ["C", "2i", 0.3379, 0.3495, 0.9279], ["C", "2i", 0.3924, 0.7784, 0.4767], ["C", "2i", 0.4636, 0.6356, 0.7366], ["C", "2i", 0.3967, 0.8341, 0.225], ["C", "2i", 0.5084, 0.7117, 0.6387], ["C", "2i", 0.4423, 0.7634, 0.1253], ["H", "2i", 0.0285, 0.5715, 0.5785], ["H", "2i", 0.0813, 0.0398, 0.9077], ["H", "2i", 0.0514, 0.5653, 0.2481], ["H", "2i", 0.1363, 0.9425, 0.7279], ["H", "2i", 0.2585, 0.8982, 0.4776], ["H", "2i", 0.2788, 0.2559, 0.0867], ["H", "2i", 0.3735, 0.6739, 0.4224], ["H", "2i", 0.2954, 0.7667, -0.0016], ["H", "2i", 0.3364, 0.207, 0.3906], ["H", "2i", 0.4682, 0.1924, 0.7353], ["H", "2i", 0.4165, 0.344, 0.2183], ["H", "2i", 0.5705, 0.8299, 0.4478], ["N", "2i", 0.2005, 0.469, 0.8795], ["N", "2i", 0.1954, 0.9367, 0.2759]], "relaxed_in": "r²SCAN+rVV10", "starting_structure": "a measured one from the Crystallography Open Database"}, "values": {"refractive_index_at_long_wavelengths": 1.92, "electronic_permittivity": 3.73, "refractive_index_at_589_nm": 2.07, "refractive_index_at_589_nm_by_polarisation": {"at 23° from b": 1.71, "at 16° from c": 2.04, "at 41° from a": 2.46}, "birefringence_at_long_wavelengths": 0.47, "birefringence_at_589_nm": 0.749, "abbe_number": 5.3, "onset_of_direct_absorption_at_1_per_μm_eV": 2.83, "onset_above_band_gap_eV": 0.01, "onset_of_direct_absorption_at_10_per_μm_eV": 2.86, "direct_absorption_at_589_nm_per_μm": 0, "efficiency_of_an_ideal_solar_cell_0.5_μm_thick_by_direct_absorption_percent": 6.7}, "ground_state": {"method": "r²SCAN+rVV10", "program": "dft", "energy_above_hull_meV_per_atom": 194, "magnetic_order": "none"}, "notes_on_the_results": {"notes": ["Every transition is moved up by 0.58 eV, which makes the least direct gap 2.83 eV, as in HSE06. That is also its band gap, to within 0.02 eV.", "The transition across r²SCAN+rVV10's least direct gap, at the zone-boundary point k = (0, 0.5, 0), is allowed: its Kane energy 2|p|²/m is 1.98 eV, as a mean over polarisations.", "Some polarisation reaches 1 per μm at 2.83 eV, and each has done so by 3.45 eV. But they don't all reach it at once until 4.07 eV.", "Up to 10 eV, the mean ε₂, smoothed by 0.1 eV, has peaks of 4.3 at 3.0 eV, 1.7 at 3.7 eV and 4.4 at 6.1 eV.", "The mean indices, the absorption, its onsets and the efficiency are from n and k averaged over the three principal polarisations, whose permittivities are the eigenvalues of the complex tensor. The electronic permittivity is the mean of those eigenvalues in the static limit, and so needn't be the mean index squared.", "Sunlight (AM1.5G) offers 2.9 mA/cm² above the band gap of 2.82 eV, of which a film 500 nm thick on a mirror, with no reflection at its front, absorbs 2.9. With only the radiative loss of a perfect absorber with that gap, a film's efficiency would be 6.7%.", "The remaining notes are on the crystal's structure and ground state.", "Its volume ends 7% smaller than in the measured structure from which it began. The calculation leaves out thermal and zero-point expansion."]}, "run_times": {"this_property": ["HSE06 single point with band energies (58 atoms, 24 k-points, bands at 5 k-points): 62 s on 32 vCPUs (Intel Xeon).", "r²SCAN+rVV10 single point with independent-particle optics (58 atoms, 36 k-points, 216 bands, k·p interpolation between the k-points): 24 s on 16 vCPUs (AMD EPYC).", "r²SCAN+rVV10 single point with independent-particle optics (58 atoms, 36 k-points, 1 k-point for the optics, 74 empty bands): 43 s on 16 vCPUs (Intel Xeon).", "Together these used 51 vCPU-minutes."]}}